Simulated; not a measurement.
{"series": "Wet etching by HCl, with 3 further water molecules: M(OH)₂(H₂O)–NHM(OH)₂(H₂O)", "what_changes": "the element M", "about": "These values are gathered from the members' own records, and the series may have further members that aren't given here. A pair of members is compared in the methods that have both. The methods disagree on it if two put it in opposite orders, each by more than any stated margin, and it's otherwise too close to tell if one is within that margin. Signs are counted likewise. A percentage is null where the mean size is within the margin. Agreement between methods doesn't show that they're right.", "quantities": [{"quantity": "the free-energy barrier at 25 °C, in kJ/mol, as the largest rise from the separate reactants, their complex or an intermediate", "methods_and_checks": ["Each cluster is a free molecule, whose name gives the bond that breaks after a dash, or as atoms 1 and 2 of its SMILES, and one step's rate isn't a film's etch rate. The functionals' values are def2-TZVPD single points by PySCF 2.15.1, in SMD water unless another continuum is named, on B3LYP-D4's structures, which a learned potential proposed, and with B3LYP-D4's vibrations. Any CCSD(T) is Psi4 1.11's DLPNO, with MP2's correction to the basis limit and ωB97M-V's solvation. The separate reactants are the cluster alone, and the etchant with its waters, each at 1 mol/L but for water, which is pure. Every method's barrier is along the path whose top is the lowest found by ωB97M-V, though it may start from a minimum beside that path, and every method's highest free energy is on that same path, which needn't be the lowest by the other methods. These calculations missed their check against measurements. ωB97M-V's barriers are 13 kJ/mol (17%) off on average for molecules in water, and order 49 of 53 clearly different pairs rightly, but its differences are about as far off as the measured ones are large. Against films' etch rates it's 27 kJ/mol (30%) off for Si, Ge and their compounds, and 44 (54%) too low for metals' oxides. It orders only 24 of 35 clear pairs of films rightly, and wrongly makes nitride faster than silica in dilute HF, and Ge slower than Si in H₂O₂.", "A metal starts with at most four neighbours here, fewer than it has in many solids, and so may react far more easily than its film. Its levels include its uptake of water, which is taken to be fast, so they aren't like for like with a nonmetal's. It can take up only the case's own few waters, which it shares with any second metal, so it may still have too few.", "The etchant's parts start together, and the cost of bringing them together from a dilute bath is left out."], "members": [{"member": "Al(OH)₂(H₂O)–NHAl(OH)₂(H₂O)", "note": "Direct. Its zero leaves out the coming together of Cl⁻ and H₃O⁺ from a dilute bath, whose free energy is +22 kJ/mol by ωB97M-V at 1 mol/L, from three waters round each. The cluster's form has NH₂(Al)(Al) and OH(Al) in place of the named form's NH(Al)(Al) and OH₂(Al), since none was found that is clearly lower by ωB97M-V.", "ωB97M-V": 61.8, "PBE0-D3(BJ)": 58.5, "r²SCAN-D4": 58.6, "LC-ωPBE-D3(BJ)": 61.8, "CCSD(T)": 62.0, "ωB97M-V in C-PCM": 54.6}, {"member": "Ga(OH)₂(H₂O)–NHGa(OH)₂(H₂O)", "note": "Binding first. Its zero leaves out the coming together of Cl⁻ and H₃O⁺ from a dilute bath, whose free energy is +22 kJ/mol by ωB97M-V at 1 mol/L, from three waters round each. The cluster's form has NH₂(Ga)(Ga) and OH(Ga) in place of the named form's NH(Ga)(Ga) and OH₂(Ga), since none was found that is clearly lower by ωB97M-V.", "ωB97M-V": 54.3, "PBE0-D3(BJ)": 60.7, "r²SCAN-D4": 54.2, "LC-ωPBE-D3(BJ)": 62.3, "ωB97M-V in C-PCM": 37.3}, {"member": "In(OH)₂(H₂O)–NHIn(OH)₂(H₂O)", "note": "Binding first. Its zero leaves out the coming together of Cl⁻ and H₃O⁺ from a dilute bath, whose free energy is +22 kJ/mol by ωB97M-V at 1 mol/L, from three waters round each. The cluster's form has NH₂(In)(In) and OH(In) in place of the named form's NH(In)(In) and OH₂(In), since none was found that is clearly lower by ωB97M-V.", "ωB97M-V": 60.6, "PBE0-D3(BJ)": 54.9, "r²SCAN-D4": 54.7, "LC-ωPBE-D3(BJ)": 60.9, "ωB97M-V in C-PCM": 63.0}, {"member": "Sc(OH)₂(H₂O)–NHSc(OH)₂(H₂O)", "note": "Binding first. Its zero leaves out the coming together of Cl⁻ and H₃O⁺ from a dilute bath, whose free energy is +22 kJ/mol by ωB97M-V at 1 mol/L, from three waters round each. The cluster's form has NH₂(Sc)(Sc) and OH(Sc) in place of the named form's NH(Sc)(Sc) and OH₂(Sc), since none was found that is clearly lower by ωB97M-V.", "ωB97M-V": 67.3, "PBE0-D3(BJ)": 61.5, "r²SCAN-D4": 49.3, "LC-ωPBE-D3(BJ)": 64.5, "ωB97M-V in C-PCM": 74.9}], "agreement": {"margin": 4.0, "all methods": {"on_each_member's_sign": {"agree": 4, "disagree": 0}, "on_each_pair's_order": {"agree": 0, "disagree": 4, "too_close_to_tell": 2}}, "PBE0-D3(BJ) against ωB97M-V": {"on_each_member's_sign": {"agree": 4, "disagree": 0}, "on_each_pair's_order": {"agree": 1, "disagree": 1, "too_close_to_tell": 4}, "mean_difference": -2.1, "mean_absolute_difference_as_percent_of_the_mean_size": 8.7, "mean_absolute_difference_in_changes_between_members_as_percent_of_their_mean_size": 97.0}, "r²SCAN-D4 against ωB97M-V": {"on_each_member's_sign": {"agree": 4, "disagree": 0}, "on_each_pair's_order": {"agree": 1, "disagree": 3, "too_close_to_tell": 2}, "mean_difference": -6.8, "mean_absolute_difference_as_percent_of_the_mean_size": 11.1, "mean_absolute_difference_in_changes_between_members_as_percent_of_their_mean_size": 140.3}, "LC-ωPBE-D3(BJ) against ωB97M-V": {"on_each_member's_sign": {"agree": 4, "disagree": 0}, "on_each_pair's_order": {"agree": 0, "disagree": 0, "too_close_to_tell": 6}, "mean_difference": 1.38, "mean_absolute_difference_as_percent_of_the_mean_size": 4.5, "mean_absolute_difference_in_changes_between_members_as_percent_of_their_mean_size": 81.3}, "ωB97M-V in C-PCM against ωB97M-V": {"on_each_member's_sign": {"agree": 4, "disagree": 0}, "on_each_pair's_order": {"agree": 5, "disagree": 0, "too_close_to_tell": 1}, "mean_difference": -3.55, "mean_absolute_difference_as_percent_of_the_mean_size": 14.0, "mean_absolute_difference_in_changes_between_members_as_percent_of_their_mean_size": 207.5}}}, {"quantity": "the path's highest free energy above the separate reactants at 25 °C, in kJ/mol", "methods_and_checks": ["Each cluster is a free molecule, whose name gives the bond that breaks after a dash, or as atoms 1 and 2 of its SMILES, and one step's rate isn't a film's etch rate. The functionals' values are def2-TZVPD single points by PySCF 2.15.1, in SMD water unless another continuum is named, on B3LYP-D4's structures, which a learned potential proposed, and with B3LYP-D4's vibrations. Any CCSD(T) is Psi4 1.11's DLPNO, with MP2's correction to the basis limit and ωB97M-V's solvation. The separate reactants are the cluster alone, and the etchant with its waters, each at 1 mol/L but for water, which is pure. Every method's barrier is along the path whose top is the lowest found by ωB97M-V, though it may start from a minimum beside that path, and every method's highest free energy is on that same path, which needn't be the lowest by the other methods. These calculations missed their check against measurements. ωB97M-V's barriers are 13 kJ/mol (17%) off on average for molecules in water, and order 49 of 53 clearly different pairs rightly, but its differences are about as far off as the measured ones are large. Against films' etch rates it's 27 kJ/mol (30%) off for Si, Ge and their compounds, and 44 (54%) too low for metals' oxides. It orders only 24 of 35 clear pairs of films rightly, and wrongly makes nitride faster than silica in dilute HF, and Ge slower than Si in H₂O₂.", "A metal starts with at most four neighbours here, fewer than it has in many solids, and so may react far more easily than its film. Its levels include its uptake of water, which is taken to be fast, so they aren't like for like with a nonmetal's. It can take up only the case's own few waters, which it shares with any second metal, so it may still have too few.", "The etchant's parts start together, and the cost of bringing them together from a dilute bath is left out."], "members": [{"member": "Al(OH)₂(H₂O)–NHAl(OH)₂(H₂O)", "ωB97M-V": 13.2, "PBE0-D3(BJ)": 22.5, "r²SCAN-D4": 15.9, "LC-ωPBE-D3(BJ)": 18.9, "CCSD(T)": 14.0, "ωB97M-V in C-PCM": -6.6}, {"member": "Ga(OH)₂(H₂O)–NHGa(OH)₂(H₂O)", "ωB97M-V": 1.3, "PBE0-D3(BJ)": 1.8, "r²SCAN-D4": 1.7, "LC-ωPBE-D3(BJ)": 7.4, "ωB97M-V in C-PCM": -16.5}, {"member": "In(OH)₂(H₂O)–NHIn(OH)₂(H₂O)", "ωB97M-V": -52.9, "PBE0-D3(BJ)": -40.4, "r²SCAN-D4": -58.6, "LC-ωPBE-D3(BJ)": -43.5, "ωB97M-V in C-PCM": -79.9}, {"member": "Sc(OH)₂(H₂O)–NHSc(OH)₂(H₂O)", "ωB97M-V": -63.3, "PBE0-D3(BJ)": -43.9, "r²SCAN-D4": -65.6, "LC-ωPBE-D3(BJ)": -53.8, "ωB97M-V in C-PCM": -84.4}], "agreement": {"margin": 4.0, "all methods": {"on_each_member's_sign": {"agree": 2, "disagree": 2}, "on_each_pair's_order": {"agree": 5, "disagree": 0, "too_close_to_tell": 1}}, "PBE0-D3(BJ) against ωB97M-V": {"on_each_member's_sign": {"agree": 3, "disagree": 0, "too_close_to_tell": 1}, "on_each_pair's_order": {"agree": 5, "disagree": 0, "too_close_to_tell": 1}, "mean_difference": 10.4, "mean_absolute_difference_as_percent_of_the_mean_size": 31.9, "mean_absolute_difference_in_changes_between_members_as_percent_of_their_mean_size": 21.1}, "r²SCAN-D4 against ωB97M-V": {"on_each_member's_sign": {"agree": 3, "disagree": 0, "too_close_to_tell": 1}, "on_each_pair's_order": {"agree": 6, "disagree": 0}, "mean_difference": -1.22, "mean_absolute_difference_as_percent_of_the_mean_size": 8.5, "mean_absolute_difference_in_changes_between_members_as_percent_of_their_mean_size": 9.8}, "LC-ωPBE-D3(BJ) against ωB97M-V": {"on_each_member's_sign": {"agree": 3, "disagree": 0, "too_close_to_tell": 1}, "on_each_pair's_order": {"agree": 6, "disagree": 0}, "mean_difference": 7.67, "mean_absolute_difference_as_percent_of_the_mean_size": 23.5, "mean_absolute_difference_in_changes_between_members_as_percent_of_their_mean_size": 5.2}, "ωB97M-V in C-PCM against ωB97M-V": {"on_each_member's_sign": {"agree": 2, "disagree": 1, "too_close_to_tell": 1}, "on_each_pair's_order": {"agree": 6, "disagree": 0}, "mean_difference": -21.4, "mean_absolute_difference_as_percent_of_the_mean_size": 65.6, "mean_absolute_difference_in_changes_between_members_as_percent_of_their_mean_size": 10.2}}}, {"quantity": "the free energy of the whole reaction with the neutral reagent, between separate molecules with no explicit water at 25 °C, in kJ/mol", "methods_and_checks": ["Each cluster is a free molecule, whose name gives the bond that breaks after a dash, or as atoms 1 and 2 of its SMILES, and one step's rate isn't a film's etch rate. The functionals' values are def2-TZVPD single points by PySCF 2.15.1, in SMD water unless another continuum is named, on B3LYP-D4's structures, which a learned potential proposed, and with B3LYP-D4's vibrations. Any CCSD(T) is Psi4 1.11's DLPNO, with MP2's correction to the basis limit and ωB97M-V's solvation. The separate reactants are the cluster alone, and the etchant with its waters, each at 1 mol/L but for water, which is pure.", "Against eight measured equilibria, ωB97M-V's net reactions are 28 kJ/mol (109%) too favourable for the four in which HF replaces a borate's OH, and 6 (47%) off on average for the rest."], "members": [{"member": "Al(OH)₂(H₂O)–NHAl(OH)₂(H₂O)", "note": "The form of [OH][Al]([OH])(<-[OH2])[NH][Al]([OH])([OH])<-[OH2] that is used has NH₂(Al)(Al) and OH(Al) in place of the named form's NH(Al)(Al) and OH₂(Al), since none was found that is clearly lower by ωB97M-V. The form of [NH2][Al]([OH])([OH])<-[OH2] that is used has NH₃(Al) and OH(Al) in place of the named form's NH₂(Al) and OH₂(Al), since none was found that is clearly lower by ωB97M-V.", "ωB97M-V": -73.2, "PBE0-D3(BJ)": -68.8, "r²SCAN-D4": -68.9, "LC-ωPBE-D3(BJ)": -69.3, "CCSD(T)": -76.2, "ωB97M-V in C-PCM": -64.3}, {"member": "Ga(OH)₂(H₂O)–NHGa(OH)₂(H₂O)", "note": "The form of [OH][Ga]([OH])(<-[OH2])[NH][Ga]([OH])([OH])<-[OH2] that is used has NH₂(Ga)(Ga) and OH(Ga) in place of the named form's NH(Ga)(Ga) and OH₂(Ga), since none was found that is clearly lower by ωB97M-V. The form of [NH2][Ga]([OH])([OH])<-[OH2] that is used has NH₃(Ga) and OH(Ga) in place of the named form's NH₂(Ga) and OH₂(Ga), since none was found that is clearly lower by ωB97M-V.", "ωB97M-V": -77.1, "PBE0-D3(BJ)": -74.9, "r²SCAN-D4": -72.7, "LC-ωPBE-D3(BJ)": -73.8, "CCSD(T)": -78.5, "ωB97M-V in C-PCM": -66.6}, {"member": "In(OH)₂(H₂O)–NHIn(OH)₂(H₂O)", "note": "The form of [OH][In]([OH])(<-[OH2])[NH][In]([OH])([OH])<-[OH2] that is used has NH₂(In)(In) and OH(In) in place of the named form's NH(In)(In) and OH₂(In), since none was found that is clearly lower by ωB97M-V. The form of [NH2][In]([OH])([OH])<-[OH2] that is used has NH₃(In) and OH(In) in place of the named form's NH₂(In) and OH₂(In), since none was found that is clearly lower by ωB97M-V.", "ωB97M-V": -95.5, "PBE0-D3(BJ)": -93.4, "r²SCAN-D4": -92.3, "LC-ωPBE-D3(BJ)": -92.7, "CCSD(T)": -95.9, "ωB97M-V in C-PCM": -88.5}, {"member": "Sc(OH)₂(H₂O)–NHSc(OH)₂(H₂O)", "note": "The form of [OH][Sc]([OH])(<-[OH2])[NH][Sc]([OH])([OH])<-[OH2] that is used has NH₂(Sc)(Sc) and OH(Sc) in place of the named form's NH(Sc)(Sc) and OH₂(Sc), since none was found that is clearly lower by ωB97M-V. The form of [NH2][Sc]([OH])([OH])<-[OH2] that is used has NH₃(Sc) and OH(Sc) in place of the named form's NH₂(Sc) and OH₂(Sc), since none was found that is clearly lower by ωB97M-V.", "ωB97M-V": -118.3, "PBE0-D3(BJ)": -113.9, "r²SCAN-D4": -116.6, "LC-ωPBE-D3(BJ)": -114.2, "CCSD(T)": -119.0, "ωB97M-V in C-PCM": -115.3}], "agreement": {"margin": 4.0, "all methods": {"on_each_member's_sign": {"agree": 4, "disagree": 0}, "on_each_pair's_order": {"agree": 5, "disagree": 0, "too_close_to_tell": 1}}, "PBE0-D3(BJ) against ωB97M-V": {"on_each_member's_sign": {"agree": 4, "disagree": 0}, "on_each_pair's_order": {"agree": 5, "disagree": 0, "too_close_to_tell": 1}, "mean_difference": 3.27, "mean_absolute_difference_as_percent_of_the_mean_size": 3.6, "mean_absolute_difference_in_changes_between_members_as_percent_of_their_mean_size": 5.9}, "r²SCAN-D4 against ωB97M-V": {"on_each_member's_sign": {"agree": 4, "disagree": 0}, "on_each_pair's_order": {"agree": 5, "disagree": 0, "too_close_to_tell": 1}, "mean_difference": 3.4, "mean_absolute_difference_as_percent_of_the_mean_size": 3.7, "mean_absolute_difference_in_changes_between_members_as_percent_of_their_mean_size": 6.0}, "LC-ωPBE-D3(BJ) against ωB97M-V": {"on_each_member's_sign": {"agree": 4, "disagree": 0}, "on_each_pair's_order": {"agree": 5, "disagree": 0, "too_close_to_tell": 1}, "mean_difference": 3.52, "mean_absolute_difference_as_percent_of_the_mean_size": 3.9, "mean_absolute_difference_in_changes_between_members_as_percent_of_their_mean_size": 2.9}, "CCSD(T) against ωB97M-V": {"on_each_member's_sign": {"agree": 4, "disagree": 0}, "on_each_pair's_order": {"agree": 5, "disagree": 0, "too_close_to_tell": 1}, "mean_difference": -1.38, "mean_absolute_difference_as_percent_of_the_mean_size": 1.5, "mean_absolute_difference_in_changes_between_members_as_percent_of_their_mean_size": 5.5}, "ωB97M-V in C-PCM against ωB97M-V": {"on_each_member's_sign": {"agree": 4, "disagree": 0}, "on_each_pair's_order": {"agree": 5, "disagree": 0, "too_close_to_tell": 1}, "mean_difference": 7.35, "mean_absolute_difference_as_percent_of_the_mean_size": 8.1, "mean_absolute_difference_in_changes_between_members_as_percent_of_their_mean_size": 15.9}}}]}